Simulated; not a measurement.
{"formula": "Sr3GeTe4", "space_group": "Pmn2_1", "property": "refractive index and optical absorption", "method": {"name": "r²SCAN+rVV10 by independent particles, moved to HSE06's gap, without excitons, local fields, phonons or spin–orbit coupling", "program": "dft", "known_error": "In our tests on 54 crystals with direct gaps over 1.2 eV, it missed the refractive index measured below the gap by 3% on average, while Abbe numbers were about a quarter too high, and absorption near the edge was often only half the measured."}, "notes": ["If p, d or f levels of Te form a band edge, spin–orbit coupling mixes them, which can shrink the spread between polarisations.", "The onsets share the error of HSE06's gap. In our tests on 150 semiconductors to which it gave 1 to 4 eV, HSE06 missed the measured gap by 0.3 eV on average, and was up to about 1 eV too narrow in ionic ones.", "Coordinates of k are in the reciprocal axes of the conventional cell.", "The remaining notes are on the crystal's structure and ground state.", "The gap in r²SCAN+rVV10 is typically 20 to 30% too narrow, by our tests.", "With spin–orbit coupling a gap in r²SCAN+rVV10 is usually too narrow, so it needn't be nearer the real one than the gap without."], "values": {"refractive_index_at_long_wavelengths": 2.64, "electronic_permittivity": 6.99, "refractive_index_at_589_nm": 3.02, "refractive_index_at_589_nm_by_polarisation": {"along a": 3.08, "along b": 3.0, "along c": 3.0}, "birefringence_at_long_wavelengths": 0.097, "birefringence_at_589_nm": 0.079, "abbe_number": null, "onset_of_direct_absorption_at_1_per_μm_eV": 2.33, "onset_above_band_gap_eV": 0.13, "onset_of_direct_absorption_at_10_per_μm_eV": 2.79, "direct_absorption_at_589_nm_per_μm": 0, "efficiency_of_an_ideal_solar_cell_0.5_μm_thick_by_direct_absorption_percent": 14.6}, "structure": {"cell": {"a": 13.083, "b": 6.605, "c": 6.606}, "sites": [["Sr", "2a", 0, 0.2464, 0], ["Sr", "4b", 0.25, 0.2482, 0.4972], ["Ge", "2a", 0, 0.7878, 0.5395], ["Te", "2a", 0, 0.2075, 0.5031], ["Te", "2a", 0, 0.7496, 0.9589], ["Te", "4b", 0.2405, 0.7488, 0.498]], "relaxed_in": "r²SCAN+rVV10", "starting_structure": "a calculated one from the Alexandria database"}, "ground_state": {"method": "r²SCAN+rVV10", "program": "dft", "energy_above_hull_meV_per_atom": 57, "magnetic_order": "none"}, "notes_on_the_results": {"notes": ["Every transition is moved up by 0.32 eV, which makes the least direct gap 2.33 eV, as in HSE06. The band gap in HSE06 is 2.20 eV, and without phonons nothing is absorbed between the two.", "The transition across r²SCAN+rVV10's least direct gap, at the zone-boundary point k = (0, 0.5, 0.5), is allowed: its Kane energy 2|p|²/m is 1.96 eV, as a mean over polarisations (0.00 along a, 2.9 along b and 2.9 along c). Several states lie at each end, and the Kane energy is summed over those at one end.", "Some polarisation reaches 1 per μm at 2.33 eV, and at 2.79 eV all of them do, a spread of 0.46 eV. By axis, it is first reached at 2.79 eV along a, 2.33 eV along b and 2.33 eV along c.", "Up to 9 eV, the mean ε₂, smoothed by 0.1 eV, has a peak of 13 at 3.9 eV.", "The mean index rises by 0.3832 from 656 to 486 nm, for an Abbe number of 5.3, which doesn't count, since the crystal absorbs at or near those wavelengths.", "Sunlight (AM1.5G) offers 10.6 mA/cm² above the band gap of 2.20 eV, of which a film 500 nm thick on a mirror, with no reflection at its front, absorbs 8.4 by direct transitions. With only the radiative loss of a perfect absorber with that gap, a film's efficiency would be 14.6%.", "Spin–orbit coupling, which is left out, narrows the band gap by 0.21 eV, but hardly changes the least direct one."]}, "run_times": {"this_property": ["HSE06 single point with band energies (16 atoms, 18 k-points, bands at 7 k-points): 36 s on 32 vCPUs (AMD EPYC).", "r²SCAN+rVV10 single point with independent-particle optics (16 atoms, 36 k-points, 18-point k-mesh for the optics, 235 bands, k·p interpolation between the k-points): 2.1 min on 4 vCPUs (AMD EPYC).", "r²SCAN+rVV10 single point with independent-particle optics (16 atoms, 36 k-points, 1 k-point for the optics, 63 empty bands): 63 s on 4 vCPUs (AMD EPYC).", "Together these used 32 vCPU-minutes."]}}